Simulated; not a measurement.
{"subject": "Diffusion of one Co adatom on Mo(110) with Ag in a quarter of its top layer", "series": ["Adatoms on Mo(110) with Ag in a quarter of its top layer, in which the adatom changes", "Co adatoms on Mo(110), with a solute in a quarter of its top layer, in which the solute changes"], "substrate": "The cell has Ag₄Mo₆₀ and one adatom, in 10.89 × 10.89 Å at 109°, and is 22.2 Å high. It was cut from the bcc crystal (a = 3.143 Å in r²SCAN+rVV10), with close-packed rows along x, and its lowest 32 atoms are held. The added element's arrangement is a chosen model, p(2×2), and wasn't compared with others, such as mixed, clustered or misfitted ones. The clean slab was relaxed in each semilocal method, also from one random shake, which found nothing lower by over 0.02 eV. No other reconstruction was tried, whatever the real face does.", "method": {"r²SCAN+rVV10": "Plane-wave PAW in the DFT code, with a cutoff of 510 eV (the middle of a smooth one), 3 × 3 k-points centred on Γ, Gaussian smearing of 0.15 eV extrapolated to zero, and a dipole correction. Spin is collinear, with a free moment. Each site and saddle is converged to 0.03 eV/Å on DFT's own forces, and each saddle's DFT curvature along its path is negative or nearly zero, unless a doubt says otherwise. Forces had an SCF tolerance of 1e-6 eV an atom, which is looser than the default. Each energy had the default, and the program's search for lower electronic states.", "PBEsol": "Converged in the same way at its own lattice constant (-0.4%), with a cutoff of 420 eV. Its points began at r²SCAN+rVV10's, and it had no search of its own for other sites or paths.", "RPBE": "Converged in the same way at its own lattice constant (+1.0%), with a cutoff of 420 eV. Its points began at r²SCAN+rVV10's, and it had no search of its own for other sites or paths.", "search": "The learned potential PET-OMat-S v1.0.0, corrected to this case's 29 r²SCAN+rVV10 points, proposed the structures. From 14 unlike places it found 2 sites and traced 4 paths between sites, and 2 exchanges with one surface atom, of which DFT followed the lowest if it came within about 0.6 eV of the hops. Every energy here is DFT's, but which sites a saddle joins, and the stability of each point in other directions, rest on that corrected potential.", "left_out": "The energies have no zero-point or thermal part, and no spin–orbit coupling. The cell is neutral, and the surface has no defects but those named."}, "known_errors": ["No measurement on a strained, capped, alloyed or partly covered metal was compared. Against 87 measured barriers on flat faces, mostly of metals, r²SCAN+rVV10's median error is 26% (0.08 eV), more often too high than too low, which misses our mark of 20%. Between cases that share an adatom or a substrate and differ by over 0.1 eV, it has the right order in 169 of 186 pairs, with a mean error of 47% of the mean difference. The measurements have errors too, and those of different laboratories sometimes differ severalfold. On the 67 that all three have, the median errors are 25% in r²SCAN+rVV10, 26% in PBEsol and 19% in RPBE.", "Against 26 measured adsorption energies of metal atoms, nearly all on metals, r²SCAN+rVV10's median error is 26% (0.53 eV; always guessing the measured median gives 15%), and it binds too strongly in 21. That misses our mark of 10%.", "A harder search from other starts, begun on another potential, was made for 24 random cases of this sort. It changed none of 31 barriers by over 0.03 eV, and 2 more had a value in only one of the searches. Rearranged structures are only met by chance, and it met one over 0.1 eV below the usual search's lowest in 1 of those cases. In one its lowest site was 1.6 eV (20%) higher.", "In 15 random cases on flat metals, two more layers with a finer k-mesh and more vacuum changed barriers by a mean of 0.01 eV (2% of their mean size) and at most 0.03 eV, and adsorption energies by a mean of 0.04 eV (1% or less of their mean size) and at most 0.14 eV. In 1 case the larger cell gave no barrier. In one more the two cells' lowest sites were unlike structures, 2.8 eV apart.", "In 11 random cases on flat metals, a wider cell changed barriers by a mean of 0.01 eV (3% of their mean size) and at most 0.07 eV, and adsorption energies by a mean of 0.04 eV (1% of their mean size) and at most 0.11 eV. In one more the two cells' lowest sites were unlike structures, 1.1 eV apart."], "meanings": "An adsorption energy is from the clean slab and the free atom, and is negative where the atom binds. A barrier for hopping is the highest saddle on the lowest route that was found from the adatom's lowest site to a copy of it, less that site's energy. A structure counts as rearranged, and not as a site, if an atom of the slab has left its place, or if the adatom lies over 2 Å below where it would touch the slab from above (by covalent radii). In an exchange the adatom takes a surface atom's place, and that atom becomes the adatom. Its barrier also counts from the lowest site.", "energies_eV": {"barrier for hopping, in the easiest direction": {"r²SCAN+rVV10": 0.854, "PBEsol": 1.267, "RPBE": 1.086}, "barrier for exchange with a surface atom": {"r²SCAN+rVV10": 1.382, "PBEsol": 1.441, "RPBE": 1.14}, "adsorption energy": {"r²SCAN+rVV10": -4.226, "PBEsol": -5.223, "RPBE": -3.949}, "energy after an exchange, from the adatom's lowest site": {"r²SCAN+rVV10": -0.994}}, "agreement_between_methods": ["The barrier for hopping spans 0.413 eV among these 3 methods, or 39% of their mean size.", "The adsorption energy spans 1.274 eV among these 3 methods, or 29% of their mean size.", "Of the easiest hop and exchange, the easiest hop is lower in r²SCAN+rVV10, PBEsol and RPBE.", "They agree on the sign of each energy that more than one of them gives."], "rates_per_second": {"about": "At 25, 100, 250 and 400 °C, for crossing one copy of that saddle from the site that its barrier counts from, by transition-state theory with no tunnelling or recrossing. Every method takes r²SCAN+rVV10's prefactors, which treat the adatom alone, on a held slab, as a quantum harmonic oscillator. The prefactors haven't been checked against measurements, and an error of 0.1 eV in a barrier changes a rate 49-fold at 25 °C and 5.6-fold at 400 °C.", "hopping, in the easiest direction": {"prefactor": "3.6e12, 3.6e12, 3.6e12, 3.6e12 (from vibrations of 3.2, 3.4 and 5.8 THz at the site, and 3.1 and 5.7 THz across the saddle)", "r²SCAN+rVV10": "1.3e-2, 1.1e1, 2.1e4, 1.5e6", "PBEsol": "1.4e-9, 2.8e-5, 2.2e0, 1.2e3", "RPBE": "1.6e-6, 7.8e-3, 1.2e2, 2.7e4", "fastest_over_slowest": "9.6e6, 3.8e5, 9.5e3, 1.2e3"}, "exchange with a surface atom": {"prefactor": "3.6e12, 3.6e12, 3.6e12, 3.6e12 (assumed to be that for hopping in the easiest direction, so these rates may be tenfold off or more)", "r²SCAN+rVV10": "1.6e-11, 7.8e-7, 1.8e-1, 1.6e2", "PBEsol": "1.6e-12, 1.2e-7, 4.7e-2, 5.9e1", "RPBE": "2.0e-7, 1.5e-3, 3.8e1, 1.0e4", "fastest_over_slowest": "1.2e5, 1.2e4, 7.9e2, 1.8e2"}}, "routes_in_r²SCAN+rVV10": {"barrier for hopping, in the easiest direction": "Routes of this height span the whole plane. On the corrected potential one of them has 2 moves, of 2.3 and 3.2 Å, and advances by (-5.4, 0.0) Å.", "barrier for exchange with a surface atom": "On the corrected potential the Ag atom that is pushed out ends 5.4 Å from where the adatom was."}, "sites_and_saddles_in_r²SCAN+rVV10": {"lowest site": {"place": "0.3 Å from a long bridge (the lattice's own site)", "nearest_neighbours_A": "2 Mo at 2.40, 1 Mo at 2.61, 1 Ag at 2.75", "height_over_the_clean_slab's_outermost_atom_A": 1.28, "most_displaced_atom_of_the_slab": "Ag, by 0.22 Å", "adatom's_Bader_charge_e": -0.23, "adatom's_Hirshfeld_moment_muB": 1.91, "cell's_moment_muB": 1.57, "change_in_the_work_function_eV": -0.18, "atoms_around_the_adatom_A": "Co 0.00 0.00 0.00; Mo 1.21 1.09 -1.76; Mo -0.62 -1.50 -1.76; Mo -1.62 1.14 -1.70; Ag 2.07 -1.46 -1.07; Mo 0.29 -0.20 -3.84; Ag 0.27 3.67 -1.29; Ag -3.37 -1.48 -1.29"}, "saddle of the hop": {"energy_over_the_lowest_site_eV": 0.854, "place": "0.5 Å from a short bridge", "nearest_neighbours_A": "1 Mo at 2.34, 1 Ag at 2.57", "height_over_the_clean_slab's_outermost_atom_A": 1.62, "most_displaced_atom_of_the_slab": "Ag, by 0.15 Å", "adatom's_Bader_charge_e": 0.04, "adatom's_Hirshfeld_moment_muB": 2.17, "cell's_moment_muB": 2.25, "change_in_the_work_function_eV": -0.28, "adatom's_rough_share_of_the_motion_along_the_path": 0.95, "atoms_around_the_adatom_A": "Co 0.00 0.00 0.00; Mo -0.83 0.04 -2.19; Ag 2.00 0.01 -1.61; Mo 0.11 -2.49 -2.03; Mo 0.97 2.52 -2.11; Mo -1.74 2.59 -2.03; Ag -3.51 0.08 -1.49; Mo -2.62 -2.46 -2.14"}, "saddle of the exchange": {"energy_over_the_lowest_site_eV": 1.382, "nearest_neighbours_A": "2 Mo at 2.37, 1 Ag at 2.52", "height_over_the_clean_slab's_outermost_atom_A": 1.16, "most_displaced_atom_of_the_slab": "Ag, by 1.92 Å, with its neighbours 1 Co at 2.52, 2 Mo at 2.72 Å", "adatom's_Bader_charge_e": -0.12, "adatom's_Hirshfeld_moment_muB": 1.85, "cell's_moment_muB": 1.55, "change_in_the_work_function_eV": -0.16, "adatom's_rough_share_of_the_motion_along_the_path": 0.57, "atoms_around_the_adatom_A": "Co 0.00 0.00 0.00; Mo -1.53 -0.80 -1.63; Mo 0.25 1.71 -1.63; Ag 2.04 -1.44 0.34; Mo -2.57 1.82 -1.59; Mo -0.77 -3.32 -1.59; Mo 2.88 1.84 -1.59; Mo -0.70 0.50 -3.74; Mo 3.71 -0.68 -1.67; Mo 1.88 -3.27 -1.67"}, "end of the exchange": {"energy_over_the_lowest_site_eV": -0.994, "nearest_neighbours_A": "4 Mo at 2.61, 2 Mo at 2.62, 1 Mo at 2.97, 1 Mo at 3.00, 1 Mo at 3.12, 1 Mo at 3.13", "height_over_the_clean_slab's_outermost_atom_A": -0.5, "most_displaced_atom_of_the_slab": "Ag, by 3.35 Å, with its neighbours 1 Mo at 2.77, 2 Mo at 2.81 Å", "place": "in the place of the atom that it pushed out", "adatom's_Bader_charge_e": -0.29, "adatom's_Hirshfeld_moment_muB": 1.85, "cell's_moment_muB": 2.52, "change_in_the_work_function_eV": -0.31, "atoms_around_the_adatom_A": "Co 0.00 0.00 0.00; Mo 0.83 -2.47 0.04; Mo 2.61 0.04 0.04; Mo -2.61 -0.02 0.03; Mo -0.86 2.47 0.03; Mo 0.94 1.29 -2.08; Mo -0.90 -1.32 -2.08; Mo -1.75 1.24 -2.05; Mo 1.80 -1.27 -2.04; Mo 1.84 2.53 0.05; Mo -1.77 -2.58 0.05; Ag 2.35 -1.66 2.26"}, "other site 1": {"energy_over_the_lowest_site_eV": 0.312, "place": "0.2 Å from a long bridge (the lattice's own site)", "nearest_neighbours_A": "1 Mo at 2.36, 1 Ag at 2.49, 2 Mo at 2.70", "height_over_the_clean_slab's_outermost_atom_A": 1.3, "most_displaced_atom_of_the_slab": "Ag, by 0.46 Å", "adatom's_Bader_charge_e": -0.13, "adatom's_Hirshfeld_moment_muB": 1.96, "cell's_moment_muB": 1.85, "change_in_the_work_function_eV": -0.18, "atoms_around_the_adatom_A": "Co 0.00 0.00 0.00; Mo -0.89 -1.25 -1.80; Ag 1.28 1.81 -1.12; Mo -1.47 1.46 -1.73; Mo 1.86 -0.90 -1.73; Mo 0.12 0.17 -3.88; Mo -3.53 -1.14 -1.78; Mo 0.10 -3.71 -1.78"}}, "clean_surface": {"work_function_eV": {"r²SCAN+rVV10": 4.73, "PBEsol": 4.72, "RPBE": 4.46}, "top_layer's_d_band_centre_from_the_Fermi_level_eV": {"r²SCAN+rVV10": {"Ag": -4.48, "Mo": -0.18}}}, "free_atom": {"moment_muB": {"r²SCAN+rVV10": 3.0, "PBEsol": 3.0, "RPBE": 3.0}}, "notes_on_the_results": {"doubts": ["The methods give the adatom unlike spins at its lowest site, with 1.9 μB in r²SCAN+rVV10, 0.7 μB in PBEsol and 1.3 μB in RPBE."]}, "run_times": ["r²SCAN+rVV10 relaxation of a bulk metal in the DFT code (1 atoms): 9 s on 8 vCPUs (AMD EPYC).", "r²SCAN+rVV10 relaxation of a clean slab (64 atoms): 427 s on 16 vCPUs (AMD EPYC).", "search for sites and paths on the learned potential PET-OMat-S v1.0.0 (65 atoms): 244 s on 8 vCPUs (AMD EPYC).", "r²SCAN+rVV10 single points that steer the search in the DFT code, 6 runs (65 atoms): 294 to 914 s each on 16 vCPUs (AMD EPYC 9755).", "search for sites and paths on the learned potential PET-OMat-S v1.0.0, corrected to the DFT points so far, 2 runs (65 atoms): 251 to 263 s each on 8 vCPUs (AMD EPYC).", "r²SCAN+rVV10 points that settle a minimum, and its search for lower states, in the DFT code, 3 runs (65 atoms): 612 to 1,345 s each on 16 vCPUs (AMD EPYC, Intel Xeon).", "r²SCAN+rVV10 points that settle a saddle, and its search for lower states, in the DFT code, 2 runs (65 atoms): 1,640 to 1,722 s each on 16 vCPUs (AMD EPYC, Intel Xeon).", "r²SCAN+rVV10 single point of a clean slab, with the search for lower states, in the DFT code (64 atoms): 1,230 s on 16 vCPUs (Intel Xeon Platinum 8488C).", "r²SCAN+rVV10 states of a free atom in the DFT code (1 atoms): 152 s on 8 vCPUs (AMD EPYC).", "r²SCAN+rVV10 single points for the adatom's vibrations in the DFT code, 2 runs (65 atoms): 806 to 3,263 s each on 16 vCPUs (AMD EPYC, Intel Xeon).", "PBEsol relaxation of a bulk metal in the DFT code (1 atoms): 7 s on 8 vCPUs (AMD EPYC).", "PBEsol relaxation of a clean slab, 2 runs (64 atoms): 31 to 368 s each on 16 vCPUs (AMD EPYC).", "PBEsol single point of a clean slab, with the search for lower states, in the DFT code (64 atoms): 303 s on 16 vCPUs (AMD EPYC).", "PBEsol states of a free atom in the DFT code (1 atoms): 26 s on 8 vCPUs (AMD EPYC).", "PBEsol points that settle a minimum, and its search for lower states, in the DFT code (65 atoms): 460 s on 16 vCPUs (Intel Xeon).", "PBEsol points that settle a saddle, and its search for lower states, in the DFT code, 2 runs (65 atoms): 453 to 650 s each on 16 vCPUs (AMD EPYC).", "RPBE relaxation of a bulk metal in the DFT code (1 atoms): 7 s on 8 vCPUs (AMD EPYC).", "RPBE relaxation of a clean slab, 2 runs (64 atoms): 35 to 305 s each on 16 vCPUs (AMD EPYC).", "RPBE single point of a clean slab, with the search for lower states, in the DFT code (64 atoms): 312 s on 16 vCPUs (AMD EPYC).", "RPBE states of a free atom in the DFT code (1 atoms): 30 s on 8 vCPUs (AMD EPYC).", "RPBE points that settle a minimum, and its search for lower states, in the DFT code (65 atoms): 497 s on 16 vCPUs (AMD EPYC).", "RPBE points that settle a saddle, and its search for lower states, in the DFT code, 2 runs (65 atoms): 508 to 2,816 s each on 16 vCPUs (AMD EPYC, Intel Xeon)."]}